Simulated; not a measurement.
{"property": "hyperfine couplings of a paramagnetic defect, as ESR and ENDOR would see them", "host": "anatase TiO₂", "formula": "TiO2", "defect": "N on a site of O next to Y on a site of Ti", "symbol": "N_O–Y_Ti", "charge": 1, "spin_S": "1/2", "method": "Every coupling is calculated by DFT, and not measured, in the plane-wave PAW program VASP 6.6.1 (a patched build), with the tensors as in Szász, Hornos, Marsman and Gali (Phys. Rev. B 88, 075202). Each is under its method's name: the screened hybrid HSE06; DD-PBE0, an unscreened hybrid with a share of 1/ε∞ = 0.166 of exact exchange (with ε∞ from r²SCAN in our DFT code); the meta-GGA r²SCAN; or the GGA PBEsol. With less exact exchange a trapped carrier tends to spread further. The cell has 162 sites, on r²SCAN's lattice from our DFT code, with the Γ point alone, a cutoff of 400 eV and the PAW files N, O, Ti_sv and Y_sv. The starting structure and the spin came from an earlier search over sites, shapes and spins, in r²SCAN and HSE06 in our DFT code. HSE06 relaxed it at that spin, aiming at forces under 0.05 eV/Å. Each method was then made self-consistent at that one structure and spin, from HSE06's orbitals. The contact term includes VASP's perturbative term for the core's polarisation at N, O and Ti, which VASP finds with a GGA's potential in every method. It leaves out the frozen core's polarisation at Y. The calculation is scalar-relativistic, with no spin–orbit coupling, and so has no g shift and no orbital term. It has no vibrations either. Nuclear spins, moments and abundances are from EasySpin's table, after Stone (IAEA INDC(NDS)-0658 and 0650).", "lab_check": "For nuclei other than transition-metal guests' own, the method passed its check against 73 measured couplings of 45 centres: HSE06's median error in a coupling's size was 7%, with 65 within 30%. DD-PBE0's was 7%, r²SCAN's 10% and PBEsol's 19%. HSE06's median error in 16 measured quadrupole couplings' sizes was 8%, and 58 of 71 centres had the point group of their source's model. Signs weren't checked, and many of the measured values were read from abstracts or from others' tables. Another 8 measured centres have no finished calculation.", "known_error": "In tests in HSE06 on a few centres, the largest coupling of the atom with the most spin changed by up to 7% in a cell twice as large (5 centres, in SiC, AlN, Si₃N₄ and HfO₂), by up to 3% with a higher cutoff and finer grids (9 centres), and by under 1% when relaxed further (10). In the first two of those tests, weaker couplings changed by up to 11% and 6%. All of those were at the Γ point. For five more centres in smaller cells of InGaZnO₄, In₂O₃ and ZnO, three of them at a mean-value point, the higher cutoff and finer grids changed none by over 4%. In narrower gaps the spin reaches further, and the errors are larger: for Se⁺ in Si, in PBEsol, 512 sites on a mesh changed the nearest Si's coupling by about 20%, and a weaker one by over a factor of two. Each PAW file was tested on a few small radicals or free ions, against all-electron X2C in PySCF in the same functional, with the coupling's operator by our own code. Each isotope below has VASP's error in a for the worst test with s-like spin, and for the worst with pure p or d spin, whose a comes from polarisation alone, where there was such a test. Those errors are percentages of the all-electron HSE06 value, and a positive one lies on the side away from zero. With p or d spin, much of r²SCAN's and PBEsol's difference from HSE06 in a is this error in the core's treatment, so b and the atoms' spins compare the functionals more fairly. The field gradients weren't tested in that way. Quadrupole couplings of B, Zn, Ga, Ge and In may be somewhat off. Searching 61 defects again, with three times the random moves, found a lower state at 7 of their 183 stable charges (4%).", "definitions": "Couplings are for H = S·A·I, with the state's whole spin S, and include the sign of the isotope's magnetic moment. The isotropic part a is the contact term. The axial part b is half of the dipolar principal value of largest size, so an axial tensor has a + 2b along its axis and a − b across it. At g = 2, 28.0 MHz splits a line by 1 mT. Vzz is the electric field gradient's principal value of largest size, and η is |Vxx − Vyy|/|Vzz|. In the methods other than HSE06, b and Vzz are from the principal values whose axes lie nearest to HSE06's. An atom's spin is the net spin, in electrons, of all the space that is nearer to it than to any other atom, so a vacancy's is shared among its neighbours. The parts by angular momentum are those within its PAW sphere, which misses much of a diffuse orbital and can take in some of a neighbour's. Places are in Å from the defect's middle. They and the axes are in the Cartesian frame of the primitive cell below. A small v is a vacancy.", "structure_in_HSE06": {"in_words": "One N lies 0.64 Å from a 3-fold site of O, with 1 O at 1.34 Å, 2 Ti at 1.98 to 2.13 Å and 1 Y at 2.42 Å. One Y lies on a 6-fold site of Ti, with 5 O at 2.12 to 2.26 Å and 1 N at 2.42 Å. Those two atoms are 2.42 Å apart. Of the host's other atoms, these have drawn apart: Ti–O from 1.93 to 2.66 Å.", "atoms_as_element_x_y_z_spin": ["N 0.00 1.15 0.36 0.68", "Y 0.00 -1.15 -0.36 0.00", "O 0.01 2.13 1.29 0.29", "Ti -0.01 2.81 -0.72 -0.02", "O -2.02 -1.14 -0.99 0.00", "O 2.03 -1.16 -0.99 0.00", "Ti 0.01 0.40 2.36 -0.01", "O -0.01 -3.24 0.10 0.00", "O 0.00 -1.31 1.83 0.00", "O 0.00 -1.21 -2.62 0.00", "O -1.89 2.59 -0.93 0.02", "O 1.89 2.58 -0.94 0.02"]}, "spin_on_all_atoms_by_element": {"HSE06": {"N": 0.68, "O": 0.35, "Ti": -0.03, "Y": 0.0}, "DD-PBE0": {"N": 0.66, "O": 0.36, "Ti": -0.03, "Y": 0.01}, "r²SCAN": {"N": 0.67, "O": 0.35, "Ti": -0.03, "Y": 0.0}, "PBEsol": {"N": 0.61, "O": 0.39, "Ti": -0.01, "Y": 0.01}}, "isotopes": {"¹⁴N": {"I": "1", "γ/2π_MHz/T": 3.078, "Q_barn": 0.02044, "natural_abundance_percent": 99.632, "tests_on_radicals": {"with s-like spin": {"all_electron_a_in_HSE06_MHz": 127, "VASP's_error_percent": {"HSE06": 2, "r²SCAN": 13, "PBEsol": 5}}, "with pure p spin": {"all_electron_a_in_HSE06_MHz": 26.2, "VASP's_error_percent": {"HSE06": 6, "r²SCAN": 67, "PBEsol": 22}}, "VASP's_error_in_b_in_HSE06_percent": 3}}, "⁸⁹Y": {"I": "1/2", "γ/2π_MHz/T": -2.095, "natural_abundance_percent": 100.0, "tests_on_radicals": {"with pure d spin": "none", "with s-like spin": {"all_electron_a_in_HSE06_MHz": -782, "VASP's_error_percent": {"HSE06": 3, "r²SCAN": 4, "PBEsol": 3}}, "VASP's_error_in_b_in_HSE06_percent": 8}}, "¹⁷O": {"I": "5/2", "γ/2π_MHz/T": -5.774, "Q_barn": -0.0256, "natural_abundance_percent": 0.038, "tests_on_radicals": {"with s-like spin": {"all_electron_a_in_HSE06_MHz": -275, "VASP's_error_percent": {"HSE06": 3, "r²SCAN": 15, "PBEsol": 6}}, "with pure p spin": {"all_electron_a_in_HSE06_MHz": -58.8, "VASP's_error_percent": {"HSE06": 5, "r²SCAN": 69, "PBEsol": 19}}, "VASP's_error_in_b_in_HSE06_percent": 2}}, "⁴⁷Ti": {"I": "5/2", "γ/2π_MHz/T": -2.404, "Q_barn": 0.302, "natural_abundance_percent": 7.44, "tests_on_radicals": {"with pure d spin": {"all_electron_a_in_HSE06_MHz": 54.8, "VASP's_error_percent": {"HSE06": 21, "r²SCAN": -7}}, "with s-like spin": {"all_electron_a_in_HSE06_MHz": -40.1, "VASP's_error_percent": {"HSE06": -18, "r²SCAN": 28, "PBEsol": -20}}, "VASP's_error_in_b_in_HSE06_percent": 6}}}, "about_the_shells": "No symmetry was imposed on the runs. The approximate point group has those of the crystal's operations that keep the nearby atoms within 0.07 Å (0.2 Å in a flexible network, if its bonds match), and the main spins and their couplings within 15%, in HSE06 or on a mesh if one was run. Spins and tensors are averaged over it, since the supercell and its k-point often have less symmetry than the defect. Where they split like nuclei by more than that, the group found is too low. A shell is the nuclei of one element that lie about as far from the defect's middle and whose principal values match within about 5% of the largest, by symmetry or by chance. Its values are their mean, and its place, neighbours and axis are those of one of them. Only the defect's own atoms, those with the most spin and the most strongly coupled are given, and none that lies nearly as close to the defect's image in the next cell. The values are for one frozen structure, whose spin can be gathered on fewer atoms than ESR finds. A real centre that hops or tunnels between like distortions shows their average, and one on another of the host's sites may differ.", "approximate_point_group": "Cs", "shells": [{"nucleus": "¹⁴N", "count": 1, "role": "the defect's own and the one with the most spin in HSE06", "place_Å": "0.00 1.15 0.36", "neighbours": "1 O at 1.34 Å, 2 Ti at 1.98 to 2.13 Å and 1 Y at 2.42 Å", "spin_on_each_atom": {"HSE06": 0.679, "DD-PBE0": 0.66, "r²SCAN": 0.669, "PBEsol": 0.611}, "spin_in_its_sphere_in_HSE06": {"s": 0.017, "p": 0.451}, "isotropic_a_MHz": {"HSE06": 25.5, "DD-PBE0": 20.9, "r²SCAN": 44.1, "PBEsol": 13.3}, "core's_part_of_a_in_HSE06_MHz": -35.9, "axial_b_MHz": {"HSE06": 35.3, "DD-PBE0": 34.4, "r²SCAN": 35.5, "PBEsol": 31.0}, "principal_values_in_HSE06_MHz": [96.0, -11.7, -7.97], "axis_of_b_in_HSE06": "1.00 0.00 0.00", "quadrupole_coupling_eQVzz/h_MHz": {"HSE06": -4.56, "DD-PBE0": -4.49, "r²SCAN": -4.64, "PBEsol": -4.29}, "η_in_HSE06": 0.92}, {"nucleus": "⁸⁹Y", "count": 1, "role": "the defect's own", "place_Å": "0.00 -1.15 -0.36", "from_the_nearest_atom_with_the_most_spin_Å": 2.42, "neighbours": "5 O at 2.12 to 2.26 Å and 1 N at 2.42 Å", "spin_on_each_atom": {"HSE06": 0.004, "DD-PBE0": 0.005, "r²SCAN": 0.004, "PBEsol": 0.008}, "spin_in_its_sphere_in_HSE06": {"s": -0.001, "p": -0.002, "d": 0.002, "f": 0.001}, "isotropic_a_MHz": {"HSE06": 4.3, "DD-PBE0": 4.0, "r²SCAN": 5.69, "PBEsol": 3.3}, "axial_b_MHz": {"HSE06": -0.55, "DD-PBE0": -0.54, "r²SCAN": -0.61, "PBEsol": -0.54}, "principal_values_in_HSE06_MHz": [5.28, 4.42, 3.21], "axis_of_b_in_HSE06": "1.00 0.00 0.00"}, {"nucleus": "¹⁷O", "count": 1, "place_Å": "0.01 2.13 1.29", "from_the_nearest_atom_with_the_most_spin_Å": 1.34, "neighbours": "1 N at 1.34 Å and 3 Ti at 2.03 to 2.66 Å", "spin_on_each_atom": {"HSE06": 0.289, "DD-PBE0": 0.294, "r²SCAN": 0.286, "PBEsol": 0.302}, "spin_in_its_sphere_in_HSE06": {"s": 0.006, "p": 0.24}, "isotropic_a_MHz": {"HSE06": -33.0, "DD-PBE0": -26.6, "r²SCAN": -45.7, "PBEsol": -14.4}, "core's_part_of_a_in_HSE06_MHz": 44.0, "axial_b_MHz": {"HSE06": -52.6, "DD-PBE0": -52.8, "r²SCAN": -51.3, "PBEsol": -52.1}, "principal_values_in_HSE06_MHz": [-138, 22.3, 16.8], "axis_of_b_in_HSE06": "1.00 0.00 0.00", "quadrupole_coupling_eQVzz/h_MHz": {"HSE06": -10.3, "DD-PBE0": -10.2, "r²SCAN": -10.4, "PBEsol": -9.53}, "η_in_HSE06": 0.02}, {"nucleus": "¹⁷O", "count": 2, "place_Å": "-1.89 2.59 -0.93", "from_the_nearest_atom_with_the_most_spin_Å": 2.7, "neighbours": "3 Ti at 1.91 to 1.99 Å", "spin_on_each_atom": {"HSE06": 0.016, "DD-PBE0": 0.017, "r²SCAN": 0.018, "PBEsol": 0.02}, "spin_in_its_sphere_in_HSE06": {"s": 0.001, "p": 0.013}, "isotropic_a_MHz": {"HSE06": -4.82, "DD-PBE0": -4.62, "r²SCAN": -5.85, "PBEsol": -4.36}, "core's_part_of_a_in_HSE06_MHz": 2.09, "axial_b_MHz": {"HSE06": -2.79, "DD-PBE0": -2.87, "r²SCAN": -3.1, "PBEsol": -3.13}, "principal_values_in_HSE06_MHz": [-10.4, -2.29, -1.77], "axis_of_b_in_HSE06": "-0.46 0.85 -0.26", "quadrupole_coupling_eQVzz/h_MHz": {"HSE06": -1.01, "DD-PBE0": -0.91, "r²SCAN": -0.77, "PBEsol": -0.67}, "η_in_HSE06": 0.98}, {"nucleus": "⁴⁷Ti", "count": 1, "place_Å": "-0.01 2.81 -0.72", "from_the_nearest_atom_with_the_most_spin_Å": 1.98, "neighbours": "5 O at 1.84 to 2.12 Å and 1 N at 1.98 Å", "spin_on_each_atom": {"HSE06": -0.024, "DD-PBE0": -0.022, "r²SCAN": -0.024, "PBEsol": -0.016}, "spin_in_its_sphere_in_HSE06": {"s": -0.002, "p": -0.002, "d": -0.025}, "isotropic_a_MHz": {"HSE06": 3.72, "DD-PBE0": 3.47, "r²SCAN": 5.58, "PBEsol": 3.34}, "core's_part_of_a_in_HSE06_MHz": -1.41, "axial_b_MHz": {"HSE06": 0.23, "DD-PBE0": 0.21, "r²SCAN": 0.21, "PBEsol": 0.2}, "principal_values_in_HSE06_MHz": [4.18, 3.6, 3.37], "axis_of_b_in_HSE06": "0.00 0.82 0.57", "quadrupole_coupling_eQVzz/h_MHz": {"HSE06": 34.3, "DD-PBE0": 33.7, "r²SCAN": 33.2, "PBEsol": 32.6}, "η_in_HSE06": 0.09}, {"nucleus": "⁴⁷Ti", "count": 1, "place_Å": "0.01 0.40 2.36", "from_the_nearest_atom_with_the_most_spin_Å": 2.13, "neighbours": "5 O at 1.79 to 2.03 Å and 1 N at 2.13 Å", "spin_on_each_atom": {"HSE06": -0.007, "DD-PBE0": -0.006, "r²SCAN": -0.007, "PBEsol": -0.002}, "spin_in_its_sphere_in_HSE06": {"s": -0.001, "p": -0.002, "d": -0.008}, "isotropic_a_MHz": {"HSE06": 2.1, "DD-PBE0": 2.01, "r²SCAN": 3.21, "PBEsol": 2.05}, "core's_part_of_a_in_HSE06_MHz": -0.44, "axial_b_MHz": {"HSE06": 0.23, "DD-PBE0": 0.22, "r²SCAN": 0.23, "PBEsol": 0.22}, "principal_values_in_HSE06_MHz": [2.55, 1.96, 1.79], "axis_of_b_in_HSE06": "0.00 0.78 0.63", "quadrupole_coupling_eQVzz/h_MHz": {"HSE06": 32.5, "DD-PBE0": 32.3, "r²SCAN": 31.3, "PBEsol": 32.3}, "η_in_HSE06": 0.41}], "agreement_between_methods": {"about": "Each is against HSE06. The overlap is 1 − Σ|s − s′|/Σ(|s| + |s′|) over all atoms, and is 1 where their spins are the same. The counts and the mean are over the shells above that have a principal value of 5 MHz or more in HSE06, and the mean is of the changes' sizes, in the principal value whose axis lies nearest to that of HSE06's largest.", "DD-PBE0": {"overlap_of_the_atoms'_spins": 0.98, "shells_with_the_same_sign_of_a": "4 of 4", "same_strongest_shell": true, "mean_change_in_the_largest_principal_value_percent": 5}, "r²SCAN": {"overlap_of_the_atoms'_spins": 0.99, "shells_with_the_same_sign_of_a": "4 of 4", "same_strongest_shell": true, "mean_change_in_the_largest_principal_value_percent": 19}, "PBEsol": {"overlap_of_the_atoms'_spins": 0.93, "shells_with_the_same_sign_of_a": "4 of 4", "same_strongest_shell": true, "mean_change_in_the_largest_principal_value_percent": 15}}, "host_crystal": {"space_group": "I4_1/amd", "primitive_cell_Å": ["-3.7775 0.0000 0.0000", "0.0000 -3.7775 0.0000", "1.8888 1.8888 4.7904"], "supercell_matrix": [[2, -1, 2], [1, -2, -2], [4, 1, 1]], "nearest_image_Å": 12.8}, "run_times": ["a rough start in PBEsol or PBEsol+U, an HSE06 relaxation, and the couplings in HSE06 and then in the three other methods, in VASP (162 atoms): 13,871 s on 16 vCPUs (Intel Xeon)."]}